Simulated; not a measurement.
{"formula": "Ba2Pt4GaGe3", "space_group": "P-4m2", "property": "orbital make-up of the electronic states", "method": {"name": "r²SCAN, with Löwdin's projections of the states", "program": "our DFT code", "known_error": "In our tests on 61 crystals, our DFT code and VASP agreed within 0.05 eV on a centre and 1 point on a share nine times in ten, but another choice of orbitals often changes a share by 10 to 60% of itself, and typically moves a centre by 0.1 eV, or by 0.3 for an early metal's d and 0.7 for a metal's p."}, "notes": ["Our DFT code projects the states on free atoms' orbitals, made orthogonal by Löwdin's method, and our own script averages over energy, so counts and shares are approximate.", "A shell's centre is the mean energy of the middle 80% of its filled states, over all its element's atoms, and its marks are the means around their 10% and 90% points. Its count includes its share of the bonds, so a formally empty shell has one too.", "Energies are from the Fermi level, and states are counted down to −12 eV, or −17 for Ba 5p, Ga 4s, Ga 4p, Ge 4s and Ge 4p. A shell may have gaps between its marks, so its centre is a mean and needn't be a level. Weight in a distant band can pull a mark far out, and the centre too.", "Densities of states are of both spins, and are converged to about 5%, except beside narrow peaks and in dips. Those at the Fermi level are averaged over about 0.1 eV, so beside a steep edge they take in its tail.", "The rest of the states lies in shells that aren't named, such as most elements' outer s, or in no orbital, as between the atoms. Most metals' empty p shells aren't projected on, so their neighbours' counts and shares take in part of that weight.", "The empty d shell of Ba is projected on for the shares, and not for the counts.", "The d shell of Ba is wide enough to take in part of the neighbours' states, so its weight at the Fermi level can be too high.", "These states are calculated without spin–orbit coupling, which would split Ba 5p and Pt 5d."], "values": {"filled_shells": {"Ba 5p": {"electrons_per_atom": 6.0, "centre_eV": -13.18, "lower_mark_eV": -13.4, "upper_mark_eV": -11.4}, "Pt 5d": {"electrons_per_atom": 9.1, "centre_eV": -3.44, "lower_mark_eV": -5.1, "upper_mark_eV": -1.8}, "Ga 4s": {"electrons_per_atom": 1.4, "centre_eV": -6.27, "lower_mark_eV": -8.8, "upper_mark_eV": -1.4}, "Ga 4p": {"electrons_per_atom": 2.1, "centre_eV": -3.51, "lower_mark_eV": -9.5, "upper_mark_eV": -0.3}, "Ge 4s": {"electrons_per_atom": 1.6, "centre_eV": -8.72, "lower_mark_eV": -10.4, "upper_mark_eV": -2.2}, "Ge 4p": {"electrons_per_atom": 3.0, "centre_eV": -3.46, "lower_mark_eV": -6.5, "upper_mark_eV": -0.4}}, "states_at_the_fermi_level_per_eV_per_atom": 0.58, "mean_states_per_eV_per_atom_in_ranges_from_the_fermi_level": {"−1.5 to 0 eV": 0.49, "−0.3 to 0 eV": 0.59, "0 to 0.3 eV": 0.48, "0 to 1.5 eV": 0.43}, "shares_at_the_fermi_level_percent": {"Ge 4p": 31, "Pt 5d": 24, "Ba 5d": 20, "Ga 4p": 12, "Ge 4s": 3, "Ga 4s": 1, "the rest": 9}, "states_at_the_fermi_level_per_eV_per_atom_of_its_element": {"Ba 5d": 0.57, "Pt 5d": 0.35, "Ga 4s": 0.042, "Ga 4p": 0.7, "Ge 4s": 0.056, "Ge 4p": 0.6}}, "structure": {"cell": {"a": 4.516, "c": 10.266}, "sites": [["Ba", "2g", 0, 0.5, 0.2524], ["Pt", "1a", 0, 0, 0], ["Pt", "1b", 0.5, 0.5, 0], ["Pt", "2g", 0, 0.5, 0.6215], ["Ga", "1c", 0.5, 0.5, 0.5], ["Ge", "1d", 0, 0, 0.5], ["Ge", "2g", 0, 0.5, 0.8807]], "relaxed_in": "r²SCAN", "starting_structure": "a calculated one from the Alexandria database"}, "ground_state": {"method": "r²SCAN", "program": "our DFT code", "energy_above_hull_meV_per_atom": 52, "magnetic_order": "none"}, "notes_on_the_results": {"notes": ["Within 1.5 eV of the Fermi level the density of states, per eV and atom and averaged over about 0.1 eV, is highest (0.61) at −0.05 eV. Within 1.5 eV of the Fermi level it is lowest (0.33) at the lower end of that range."]}, "run_times": {"this_property": ["Our DFT code, r²SCAN single point with density of states, 2 runs (10 atoms, 256 k-points, 1,575-point k-mesh for the density of states): 31 to 37 s each on 16 vCPUs (AMD EPYC).", "Of these, the runs added for the analysis of the shells (methods run: r²SCAN) used 8.3 vCPU-minutes.", "Of these, the runs added for the analysis of the Fermi level (methods run: r²SCAN) used 9.9 vCPU-minutes.", "A calculation may also rest on runs that weren't added for it."]}}